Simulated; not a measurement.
{"step": "a step that breaks Hf5–O170, Hf28–O89, Si134–O196, Si142–N226 and N226–H229 and forms Si134–N226 and O196–H229, which the search gave in place of Si–O + NH₃ → Si–NH₂ + H–O", "site": "one of the stack's own Si–O bonds", "place": "1.3 Å into the amorphous SiO₂ from interface 1, amorphous HfO₂ under amorphous SiO₂", "stack": "amorphous HfO₂ on amorphous SiO₂", "model": "The clean cell has 225 atoms and is 11.0 × 11.0 Å in the plane. It repeats 12 Å of amorphous HfO₂ and 12 Å of amorphous SiO₂, with no vacuum. The periodic stack has 12 Å of amorphous HfO₂ and 12 Å of amorphous SiO₂, with two abrupt interfaces and no hydrogen. Both glasses were melted and quenched together, with walls to keep their cations from mixing, on the learned potential NEP89, and then annealed on the learned potential PET-MAD, while a restraint kept the layers from polarising along the normal. This one was chosen from 12 that r²SCAN relaxed, by their energies, gaps, built-in fields and odd coordinations. r²SCAN aged it by keeping whichever of 441 local disturbances lowered it, and relaxed its atoms and its period at a fixed area. It is one model of many possible local structures.", "method": "Plane-wave PAW DFT in our DFT code, with waves that fade out about a cutoff of 510 eV and end at 561, the one k-point (¼, ¼, ¼) and 0.01 eV of Gaussian smearing. A model of springs sketched routes for this step, with its possible partners and the sides from which they meet. PET-MAD and another learned potential followed those, and proposed 3 routes. The meta-GGA r²SCAN took a single point at each one's top, and relaxed the ends of each, with all atoms free in a fixed lattice. It ran a climbing-image nudged elastic band of five inner images on 2 of them, and the one with about the lowest top is given, with a preference for the named bonds and for low ends. The screened hybrid HSE06 then relaxed that route's ends and band again. The values in the double range-separated hybrid HISS are single points on HSE06's structures. The values in r²SCAN+rVV10 and the GGA RPBE are single points on r²SCAN's structures. The periodic images of each stage's fitted dipole are removed by this study's own model of layered dielectrics. Every functional's start, top and end were solved with a search for lower electronic states. This is one step at one site of one model, and another mechanism can be lower. The energies have no vibrations, tunnelling or temperature.", "known_errors": "Against 10 measured activation energies of H₂'s reaction with dangling bonds and of the H's loss, with zero-point terms, HSE06 was 0.35 eV off on average (16% of their size). That missed our marks, but beat predicting no change between like cases. The others' mean misses were: HISS 0.36 eV (17%), r²SCAN 0.39 eV (18%). At the Si and Ge of a channel, its barriers counted from H₂ in the gas were on average 0.33 eV too low (21%), and its energies to free an H atom 0.48 eV too high (18%). Some of the measured barriers count from H₂ dissolved in the oxide, which could move that first error by 0.1 eV (6%) either way. Those are all in Si, SiGe, SiC or SiO₂, and no other material's, passivant's or step's energy was checked. In 162 cases drawn at random, a wider search from another seed found a top over 0.1 eV lower in r²SCAN for 11, by up to 1.05 eV (65% of its barrier). In 124 cases, VASP's r²SCAN barrier on the same structures differed by 0.01 eV on average (0.9%).", "notes": ["The path was begun for the named step, so a more direct one between these ends can be much lower.", "In HSE06 and r²SCAN the step between the relaxed ends differs from its name, as Si134–O196 also breaks, Si142–N226 also breaks, O83–Si134 is bonded at both ends, O196–H229 also forms and O83–H229 is parted at both ends.", "In HSE06 and r²SCAN no part of the molecule ends on the bond's own O83.", "In HSE06 and r²SCAN an atom over 5 Å away moves by over 0.4 Å between the ends, so the energies may include a change in the stack itself.", "The two paths differ in whether Hf5–O170 changes, so some of the functionals' spread may come from that."], "conventions": "The reaction energy is the end's less the start's. Each is this route's own local minimum, with the reactants or the products side by side, and their lowest form can lie well under it. Atoms keep their numbers in the clean stack, but for added ones and the site's own H, which follow those, and z runs across the layers. Each near atom is given in one periodic image, so a bond may cross the cell's edge. An IAO charge is an atom's charge in our DFT code's intrinsic atomic orbitals.", "bonds_in_HSE06": {"broken": ["Hf5–O170", "Hf28–O89", "Si134–O196", "Si142–N226", "N226–H229"], "formed": ["Si134–N226", "O196–H229"]}, "barrier_eV": {"HSE06": 1.49, "HISS": 1.56, "r²SCAN": 1.5, "r²SCAN+rVV10": 1.52, "RPBE": 1.48}, "reverse_barrier_eV": {"HSE06": 1.08, "HISS": 1.2, "r²SCAN": 1.03, "r²SCAN+rVV10": 1.02, "RPBE": 1.06}, "reaction_energy_eV": {"HSE06": 0.41, "HISS": 0.36, "r²SCAN": 0.47, "r²SCAN+rVV10": 0.5, "RPBE": 0.42}, "eV over the neutral site alone and NH₃ in the gas": {"start": {"HSE06": 0.41, "HISS": 0.37, "r²SCAN": 0.17, "r²SCAN+rVV10": -0.12, "RPBE": 0.96}, "top": {"HSE06": 1.9, "HISS": 1.93, "r²SCAN": 1.67, "r²SCAN+rVV10": 1.4, "RPBE": 2.44}, "end": {"HSE06": 0.82, "HISS": 0.73, "r²SCAN": 0.64, "r²SCAN+rVV10": 0.38, "RPBE": 1.38}}, "agreement_of_the_functionals": {"spread_of_the_barrier": "0.08 eV, or 5% of HSE06's barrier", "all_give_the_reaction_energy_one_sign": true}, "paths": {"HSE06": {"distance_along_it_angstrom": [0.0, 2.52, 4.36, 8.31, 11.05, 14.45, 17.08], "uncorrected_energy_eV": [0.0, 0.34, 0.55, 0.77, 1.49, 0.43, 0.41], "lengths_angstrom": {"Hf5–O170": [2.53, 2.55, 2.53, 2.52, 2.6, 2.79, 2.86], "Hf28–O89": [2.44, 2.5, 2.56, 2.53, 2.59, 2.87, 2.9], "O83–H229": [4.93, 4.17, 3.53, 2.79, 2.82, 2.83, 2.64], "Si134–O196": [1.62, 1.61, 1.61, 1.65, 2.27, 3.86, 3.49], "Si134–N226": [4.38, 4.29, 3.8, 1.98, 1.78, 1.66, 1.64], "Si142–N226": [2.09, 3.1, 2.87, 3.49, 3.85, 4.35, 4.12], "O196–H229": [3.78, 2.89, 2.36, 2.36, 1.32, 0.96, 0.96], "N226–H229": [1.01, 1.01, 1.0, 1.02, 1.14, 2.37, 3.09]}}, "r²SCAN": {"distance_along_it_angstrom": [0.0, 2.19, 4.1, 8.78, 11.28, 14.86, 16.8], "uncorrected_energy_eV": [0.0, 0.31, 0.3, 0.62, 1.51, 0.6, 0.47], "lengths_angstrom": {"Hf28–O89": [2.46, 2.51, 2.57, 2.54, 2.59, 2.86, 2.9], "O83–H229": [4.91, 4.45, 3.42, 2.79, 2.82, 2.86, 2.64], "Si134–O196": [1.63, 1.61, 1.62, 1.66, 2.27, 3.77, 3.49], "Si134–N226": [4.37, 4.17, 4.01, 1.96, 1.78, 1.66, 1.65], "Si142–N226": [2.11, 3.16, 2.69, 3.49, 3.84, 4.2, 4.11], "O196–H229": [3.76, 3.19, 2.22, 2.44, 1.33, 0.97, 0.97], "N226–H229": [1.02, 1.01, 1.01, 1.02, 1.15, 2.45, 3.08]}}}, "hydrogen's_vibrations_in_r²SCAN": {"moving_atoms_with_all_others_held": ["H229"], "harmonic_modes_per_cm": {"start": [969, 1251, 3407], "top": ["283i", 1377, 1964], "end": [478, 915, 3612]}, "zero_point_energy_to_add_eV": {"barrier": {"H": -0.142, "D": -0.1}, "reverse_barrier": {"H": -0.103, "D": -0.073}, "reaction_energy": {"H": -0.039, "D": -0.027}}}, "rates": {"about": "Estimates as (kT/h) exp(−barrier/kT), with any zero-point term above, and with no entropy or tunnelling. They are for atoms that already lie as at that end, so the supply of a reactant isn't in them. A barrier under 0.15 eV has none, nor has a path with no top between its ends, or an end that is held or that lies over a dip. The isotope ratio is from the harmonic partition functions of the modes above. An error of 0.1 eV is a factor of 18 at 125 °C, and of 6 at 400 °C.", "forward at 125 °C": {"log10_per_second": {"HSE06": -4.1, "HISS": -5.0, "r²SCAN": -4.3, "r²SCAN+rVV10": -4.5, "RPBE": -4.0}, "spread_in_decades": 1.0, "rate_over_that_with_D_for_every_moving_H": 3.6}, "forward at 400 °C": {"log10_per_second": {"HSE06": 3.1, "HISS": 2.5, "r²SCAN": 3.0, "r²SCAN+rVV10": 2.8, "RPBE": 3.1}, "spread_in_decades": 0.6, "rate_over_that_with_D_for_every_moving_H": 2.3}, "reverse at 125 °C": {"log10_per_second": {"HSE06": 0.6, "HISS": -1.0, "r²SCAN": 1.2, "r²SCAN+rVV10": 1.3, "RPBE": 0.8}, "spread_in_decades": 2.3, "rate_over_that_with_D_for_every_moving_H": 2.9}, "reverse at 400 °C": {"log10_per_second": {"HSE06": 5.8, "HISS": 4.9, "r²SCAN": 6.2, "r²SCAN+rVV10": 6.3, "RPBE": 6.0}, "spread_in_decades": 1.4, "rate_over_that_with_D_for_every_moving_H": 2.1}}, "electrons_in_HSE06": {"gap of amorphous HfO₂, eV": 5.55, "start": {"iao_charges": {"N226": -0.73, "H227": 0.31, "H228": 0.32, "H229": 0.32, "O83": -0.88, "Si134": 1.81}, "localised orbitals over the valence edge of amorphous HfO₂": [{"eV": -0.21, "spin": "both", "filling": 1.0, "largest_shares": {"O172": 0.21, "O41": 0.19, "O66": 0.17, "N226": 0.16}}]}, "top": {"iao_charges": {"N226": -0.78, "H227": 0.33, "H228": 0.32, "H229": 0.36, "O83": -0.87, "Si134": 1.74}, "localised orbitals over the valence edge of amorphous HfO₂": [{"eV": 0.04, "spin": "both", "filling": 1.0, "largest_shares": {"O196": 0.5, "N226": 0.12, "H229": 0.09}}]}, "end": {"iao_charges": {"N226": -0.96, "H227": 0.33, "H228": 0.3, "H229": 0.4, "O83": -0.88, "Si134": 1.73}, "localised orbitals over the valence edge of amorphous HfO₂": [{"eV": 0.46, "spin": "both", "filling": 1.0, "largest_shares": {"N226": 0.62}}]}}, "ends_in_HSE06": {"start": [{"atom": "N226", "bonds_angstrom": {"H227": 1.011, "H228": 1.012, "H229": 1.013, "Si142": 2.089}, "bond_angles_degrees": [106.5, 106.6, 107.9, 109.2, 111.3, 114.9]}, {"atom": "H227", "bonds_angstrom": {"N226": 1.011}}, {"atom": "H228", "bonds_angstrom": {"N226": 1.012}}, {"atom": "H229", "bonds_angstrom": {"N226": 1.013}}, {"atom": "O83", "bonds_angstrom": {"Si131": 1.654, "Si134": 1.665, "Hf23": 2.301}, "bond_angles_degrees": [113.6, 121.0, 125.4]}, {"atom": "Si134", "bonds_angstrom": {"O95": 1.6, "O58": 1.607, "O196": 1.623, "O83": 1.665}, "bond_angles_degrees": [101.9, 105.3, 105.8, 110.0, 111.1, 121.2]}], "end": [{"atom": "N226", "bonds_angstrom": {"H228": 1.003, "H227": 1.004, "Si134": 1.644}, "bond_angles_degrees": [116.8, 120.1, 123.0]}, {"atom": "H227", "bonds_angstrom": {"N226": 1.004}}, {"atom": "H228", "bonds_angstrom": {"N226": 1.003}}, {"atom": "H229", "bonds_angstrom": {"O196": 0.963}}, {"atom": "O83", "bonds_angstrom": {"Si131": 1.661, "Si134": 1.67, "Hf23": 2.28}, "bond_angles_degrees": [112.8, 116.3, 130.7]}, {"atom": "Si134", "bonds_angstrom": {"O95": 1.588, "O58": 1.629, "N226": 1.644, "O83": 1.67}, "bond_angles_degrees": [101.9, 105.2, 105.3, 108.1, 111.2, 123.2]}]}, "near_atoms_in_HSE06_angstrom": {"start": {"H229": [2.76, -0.68, 1.15], "N226": [1.79, -0.8, 1.43], "O196": [-0.41, 0.67, -0.4], "H227": [1.61, -0.09, 2.13], "H228": [1.22, -0.6, 0.62], "Si134": [-1.35, -0.04, -1.52], "Si155": [0.13, 2.16, 0.09], "O76": [1.88, -1.02, -1.47], "O83": [-0.3, -0.53, -2.72], "O182": [-0.73, 2.49, 1.41], "O93": [-0.49, 0.29, 2.95], "O168": [-2.73, 0.92, 1.97], "Si131": [0.8, -1.73, -2.46], "Si121": [-1.39, 1.56, 2.53], "O58": [-2.34, 1.02, -2.21], "O200": [1.67, 2.23, 0.62], "O61": [0.13, -2.96, -1.67], "O95": [-2.13, -1.4, -1.21], "O66": [0.3, -2.16, 3.06], "O111": [-1.96, -1.56, 1.86], "O94": [1.43, -3.11, 0.64], "Si123": [-0.98, -1.26, 3.12], "O192": [-0.12, 3.23, -1.06], "Si142": [1.55, -2.72, 2.22], "Si148": [3.5, -1.19, -1.59], "O161": [-0.22, 2.18, -3.46], "O41": [2.97, -2.35, 2.95], "Si126": [-0.56, 3.49, -2.59], "O116": [4.35, -0.12, -0.74], "O68": [2.83, 1.89, 2.96], "O71": [1.37, -2.08, -3.9], "Hf23": [-0.51, 0.68, -4.67], "Si153": [-3.37, 0.61, -3.43], "O180": [-2.44, -0.35, -4.36], "O159": [2.43, -0.14, 4.5], "O170": [-2.27, 1.63, 8.66], "Hf5": [-0.29, 1.42, 10.22], "Hf28": [3.28, 1.76, 10.16], "O89": [3.58, 3.69, 11.63]}, "top, those over 0.1 Å from the start": {"H229": [0.0, 0.0, 0.0], "N226": [-0.85, -0.76, 0.06], "O196": [0.26, 1.03, -0.79], "H227": [-1.55, -0.47, 0.74], "H228": [-0.65, -1.73, 0.2], "Si134": [-1.37, -0.34, -1.59], "Si155": [0.5, 2.39, -0.04], "O76": [1.94, -1.12, -1.4], "O83": [-0.22, -0.63, -2.74], "O182": [-0.23, 2.43, 1.43], "O93": [-0.58, 0.3, 3.07], "O168": [-2.45, 1.16, 1.6], "Si131": [0.9, -1.8, -2.43], "Si121": [-1.19, 1.67, 2.43], "O58": [-2.25, 0.91, -2.11], "O200": [2.04, 2.65, 0.45], "O95": [-2.33, -1.63, -1.82], "O66": [0.03, -2.15, 2.64], "O111": [-2.36, -1.39, 2.17], "O94": [1.5, -3.11, 0.75], "Si123": [-1.11, -1.22, 3.19], "O192": [-0.04, 3.56, -1.01], "Si142": [1.4, -2.89, 2.34], "O41": [2.64, -2.01, 2.84], "Si126": [-0.52, 3.58, -2.56], "O71": [1.47, -2.19, -3.85], "Si153": [-3.31, 0.61, -3.35], "O159": [2.34, -0.03, 4.6], "O170": [-2.3, 1.69, 8.57]}, "end, those over 0.1 Å from the start": {"H229": [1.12, 1.38, -1.86], "N226": [-0.76, -0.41, -0.18], "O196": [1.4, 1.35, -0.94], "H227": [0.19, -0.09, -0.06], "H228": [-1.25, -0.66, 0.66], "Si134": [-1.52, -0.44, -1.63], "Si155": [0.73, 2.51, -0.02], "O76": [1.88, -1.21, -1.41], "O83": [-0.3, -0.66, -2.76], "O182": [0.02, 1.91, 1.3], "O93": [-0.73, 0.3, 3.27], "O168": [-2.45, 1.3, 1.64], "Si131": [0.8, -1.86, -2.42], "Si121": [-1.1, 1.61, 2.39], "O58": [-2.32, 0.83, -2.25], "O200": [1.94, 3.34, 0.61], "O61": [0.11, -3.07, -1.62], "O95": [-2.45, -1.72, -1.77], "O66": [0.11, -2.05, 2.68], "O111": [-2.28, -1.39, 2.03], "O94": [1.46, -3.12, 0.75], "Si123": [-1.15, -1.25, 3.19], "O192": [-0.27, 3.36, -0.96], "Si142": [1.43, -2.85, 2.33], "O161": [-0.16, 2.1, -3.31], "O41": [2.71, -1.99, 2.77], "O68": [2.84, 1.93, 2.84], "O71": [1.38, -2.21, -3.86], "O180": [-2.5, -0.41, -4.4], "O159": [2.4, -0.02, 4.53], "O170": [-2.42, 1.8, 8.34], "Hf28": [3.21, 1.6, 9.98], "O89": [3.62, 3.87, 11.73]}}, "other_routes_in_r²SCAN": ["Its top lies 0.00 eV over the given one's, and in it Si134–O196 also breaks, O83–Si134 doesn't change as named, O196–H229 also forms, Si134–N226 doesn't change as named and O83–H229 doesn't change as named."], "run_times": ["r²SCAN relaxation in our DFT code (225 atoms): 109 s on 16 vCPUs (AMD EPYC).", "r²SCAN single point with a search for lower states in our DFT code, 4 runs (225 to 229 atoms): 203 to 678 s each on 16 vCPUs (AMD EPYC, Intel Xeon).", "sketches of the reaction's routes from a model of springs: 6 s on 2 vCPUs (AMD EPYC).", "searches for saddles and their ends with a learned potential, and not DFT (229 atoms): 45 s on one shared H100.", "r²SCAN single point in our DFT code, 3 runs (229 atoms): 97 to 165 s each on 16 vCPUs (AMD EPYC 9755, Intel Xeon).", "r²SCAN relaxation of a reaction's end in our DFT code, 6 runs (229 atoms): 124 to 536 s each on 16 vCPUs (AMD EPYC, Intel Xeon, Intel Xeon 6975P-C).", "search of the reaction's routes with the learned potential PET-MAD (229 atoms): 736 s on 16 vCPUs (Intel Xeon).", "r²SCAN elastic band in our DFT code, 2 runs (229 atoms): 2,163 to 4,219 s each on 16 vCPUs (Intel Xeon, Intel Xeon Platinum 8488C).", "HSE06 relaxation in our DFT code (225 atoms): 633 s on 16 vCPUs (AMD EPYC).", "HSE06 single point with a search for lower states in our DFT code (225 atoms): 48 s on one H200.", "HSE06 relaxation of a reaction's end in our DFT code, 2 runs (229 atoms): 653 to 1,293 s each on 16 vCPUs (AMD EPYC, Intel Xeon).", "HSE06 elastic band in our DFT code (229 atoms): 5,439 s on 32 vCPUs (AMD EPYC).", "HSE06 single point with a search for lower states in our DFT code, 3 runs (229 atoms): 48 to 50 s each on one H100.", "HISS single point with a search for lower states in our DFT code, 3 runs (229 atoms): 65 to 66 s each on one H100.", "HISS single point with a search for lower states in our DFT code (225 atoms): 75 s on one H200.", "RPBE single point with a search for lower states in our DFT code, 4 runs (225 to 229 atoms): 91 to 316 s each on 16 vCPUs (AMD EPYC, Intel Xeon, Intel Xeon 6975P-C).", "r²SCAN+rVV10 single point with a search for lower states in our DFT code, 4 runs (225 to 229 atoms): 117 to 428 s each on 16 vCPUs (AMD EPYC, Intel Xeon).", "r²SCAN displacements of hydrogen in our DFT code, 3 runs (229 atoms): 227 to 546 s each on 16 vCPUs (AMD EPYC 9755, Intel Xeon)."]}